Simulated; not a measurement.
{"formula": "FeAl", "space_group": "R-3m", "property": "magnetic moments under pressure", "method": {"name": "r²SCAN, from cells of slightly less and more volume with the shape and atoms relaxed, at 0 K", "program": "dft", "known_error": "In our tests of r²SCAN on three strongly magnetic metals, the net moment's fall with pressure was within 12% of the measured one in two of them, but three times too small in YFe₂, and in 29 crystals whose d ln m/d ln V was 1 or more, another meta-GGA found no magnetic order in half, and typically differed by a factor of two in the rest."}, "notes": ["The remaining notes are on the crystal's structure and ground state.", "r²SCAN puts the magnetic metals Cr, Fe and Co too low in energy beside many of their compounds, so one that has been made can seem unstable, most of all where that element is among its competing phases.", "r²SCAN can give a metal moments that are too large, or that the real one lacks, and can choose the wrong order."], "caution": "The crystal's structure or ground state is in some doubt; see the notes after the results.", "structure": {"cell": {"a": 12.474, "c": 7.613}, "sites": [["Fe", "3a", 0, 0, 0], ["Fe", "18h", 0.0732, 0.9268, 0.2514], ["Fe", "18h", 0.1148, 0.8852, 0.5761], ["Al", "3b", 0, 0, 0.5], ["Al", "18f", 0.3844, 0, 0], ["Al", "18h", 0.1162, 0.8838, 0.9233]], "relaxed_in": "r²SCAN", "starting_structure": "a guess, made by putting other elements into another crystal's structure, and relaxing or resizing it with learned potentials"}, "values": {"log_moment_slope_with_log_volume": 0.71, "hydrostatic_bulk_modulus_GPa": 134}, "measured": ["Measured on FeAl (B2, Pm-3m): bulk modulus 152 GPa.", "Measured on FeAl (Pm-3m): bulk modulus 138 GPa (298 K, isothermal)."], "ground_state": {"method": "r²SCAN", "program": "dft", "energy_above_hull_meV_per_atom": 11, "magnetic_order": "ferromagnetic", "kind_of_order_is_decided_in_this_method": false}, "notes_on_the_results": {"notes": ["With 2% less and more volume (steps of 0.02 in ln V), and the shape and atoms relaxed, in the same magnetic order, the pressure changes by +2.79 and −2.57 GPa, which is a bulk modulus of 134 GPa. Each 1% of volume changes a by 0.34% and c by 0.32%.", "The integral of the spin density's size, which is 1.38 μB per atom, changes by −1.45% when squeezed and by +1.37% when stretched, so d ln m/d ln V is 0.71. The net moment changes by −0.021 and +0.019 μB per formula unit.", "The remaining notes are on the crystal's structure and ground state.", "The magnetic order is undecided, since the lowest states are too close to rank with confidence."]}, "run_times": {"this_property": ["r²SCAN relaxation in a fixed cell, 5 runs (26 atoms, 256 k-points, spin-polarised): from 41 s (1 step) to 3.8 min (4 steps) on 16 vCPUs (Intel Xeon), summing to 10 min."]}}